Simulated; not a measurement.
{"formula": "CaIn2O4", "space_group": "Fd-3m", "property": "effective masses", "method": {"name": "r²SCAN without spin–orbit coupling or phonons, as the bare bands' conductivity masses, averaged over each edge's carriers at 300 K", "program": "The DFT code and BoltzTraP2 26.3.1"}, "notes": ["The distance to the next band is the least at one k-point, among the states within 0.1 eV of the edge.", "The remaining notes are on the crystal's structure and ground state.", "The gap in r²SCAN is typically 20 to 30% too narrow, by our tests."], "caution": "Some of these results are doubtful; see the notes after them.", "values": {"electron_mass_mₑ": 0.32, "electron_density_of_states_mass_mₑ": 0.32, "effective_density_of_conduction_states_at_300_K_per_cm3": 4.5e+18, "conduction_bottom_at": "Γ", "distance_to_the_next_conduction_band_eV": 3.43, "hole_mass_mₑ": 3.3, "hole_density_of_states_mass_mₑ": 9.4, "effective_density_of_valence_states_at_300_K_per_cm3": 7.3e+20, "valence_top_at": "Γ", "distance_to_the_next_valence_band_eV": 0.0}, "structure": {"origin_choice": 2, "cell": {"a": 9.28}, "sites": [["Ca", "8a", 0.125, 0.125, 0.125], ["In", "16d", 0.5, 0.5, 0.5], ["O", "32e", 0.264, 0.264, 0.264]], "relaxed_in": "r²SCAN", "starting_structure": "a calculated one from the Materials Project"}, "ground_state": {"method": "r²SCAN", "program": "dft", "energy_above_hull_meV_per_atom": 16, "magnetic_order": "none"}, "notes_on_the_results": {"notes": ["Three bands meet at the valence top.", "The remaining notes are on the crystal's structure and ground state.", "The crystal lies 16 meV per atom above another structure of this formula, one built by analogy with a form of SrIn₂O₄, in space group Pnma."], "on_the_method": {"known_error": "We have no test on bands as narrow as its holes', whose masses depend strongly on the functional, and whose real carriers often hop as small polarons, while in our tests the electrons' masses of 12 semiconductors were 8% off HSE06's."}}, "run_times": {"this_property": ["r²SCAN single point with band energies, 2 runs (14 atoms, 4×4×4 k-mesh): 3 s (bands at 20 k-points) and 5 s (bands at 10 k-points) on 4 vCPUs (AMD EPYC).", "r²SCAN single point with band energies, 4 runs (14 atoms, 4×4×4 k-mesh): from 7 s (bands at 203 k-points) to 13 s (bands at 112 k-points) on 16 vCPUs, summing to 38 s.", "BoltzTraP2, band interpolation and Boltzmann transport (14 atoms, 9 bands, 317 irreducible k-points): 14 s on 4 vCPUs (AMD EPYC).", "Together these used 12 vCPU-minutes."]}}